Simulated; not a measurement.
{"material": "Hf0.5Zr0.5O2 with La on 12.5% of the cation sites and compensating vacancies on 3.12% of the O sites, as a (111) film at 0% biaxial strain", "wanted": "its permittivity, stiffness and piezoelectric constants", "series": ["Hf0.5Zr0.5O2 with 2n La on cation sites and n anion vacancies, in a cell of 32 formula units, as a (111) film at 0% strain: the number n changes", "Hf0.5Zr0.5O2 with 4 X on cation sites and 2 anion vacancies, in a cell of 32 formula units, as a (111) film at 0% strain: the element X changes", "Fluorite oxides with 4 La on cation sites and 2 anion vacancies, in a cell of 32 formula units, as a (111) film at 0% strain: the host changes", "Hf0.5Zr0.5O2 with 4 La on cation sites and 2 anion vacancies, in a cell of 32 formula units, as a (111) film: the strain changes"], "method": "Plane-wave PAW DFT in our DFT code, at 0 K, in a neutral periodic cell of 32 formula units, Hf14Zr14La4O62, with a smooth cutoff centred at 570 eV (510 in HSE06). Structures were searched with the learned potential PET-MAD, and relaxed on the forces of r²SCAN+rVV10. The cations are in one fixed quasi-random arrangement. Vacancies and guest anions are on the lowest sites that a search of each stress-free phase found. The search for the tetragonal phase leans against forms in which Hf and Zr lose their eighth bond, so such a form can lie lower. The film is a bulk cell with no surfaces, whose plane is held at this strain from the same composition's stress-free polar phase (positive is tensile). It can stretch and shear out of that plane. The other phases are clamped to that plane, each in the lowest of the orientations that fit it best. One that wasn't found may last in an orientation that fits less well. Values in r²SCAN, PBEsol and LDA are each relaxed again in that functional, on its own lattice. Gaps are between the last filled and the first empty level on four k-points that include Γ, after a search for lower electronic states, and HSE06's are on the r²SCAN+rVV10 structures. Optical permittivities and Born charges are by perturbation theory, on k-points that our DFT code refines. The ions' harmonic response, the stiffness and the Berry phases are by finite differences on the k-point (¼, ¼, ¼).", "definitions": "Permittivities are relative and at fixed strain, stiffnesses are at fixed field, and piezoelectric constants are the proper ones. All are those of one domain, with no part from moving walls, hopping defects or a change of phase. Axes 1, 2 and 3 are x, y and z, which lie along or near each cell's a, b and c. In the polar phase a is the long axis, and c points along the polarisation as counted from the fluorite structure. The tetragonal phase has a cell like the fluorite's, and its fourfold axis is that of its largest shift, which is usually a. d33f is along the normal of the film, with the plane across it clamped. A mean is a third of the trace. Stiffnesses are the slopes of the stress in the strained state, and C13 is that of σ3. The effective polar frequency is that at which one vibration with all the Born charges' strength would give the ions' part of the permittivity. The shifts are means along axis 3, for a field or a strain along it, and linearity is tested only there. Coordinations are Hoppe's effective ones.", "known_errors": ["Mean errors of r²SCAN+rVV10 against measurements at room temperature, with marks that were set beforehand: monoclinic and polar fluorites' static permittivity, 17% on 4 values (mark 25%); bulk yttria-stabilised zirconia's static permittivity, 21% on 4 values (mark 20%) and 44% on 1 change with doping, which misses; doped tetragonal and cubic films' static permittivity, 41% on 6 values (mark 25%), which misses; yttria-stabilised zirconia's optical permittivity, 9% on 1 value (mark 10%).", "For HfO2 and its alloys alone, the sizes were off by these amounts: static permittivity −31 to +145% (8 values).", "For ZrO2 and its alloys alone, the sizes were off by these amounts: static permittivity −11 to +27% (6 values); optical permittivity +9% (1 value).", "Laboratories differ by up to about half on these permittivities. Stiffnesses, piezoelectric constants, strained films and uncompensated vacancies weren't checked against measurements.", "Against denser k-meshes, in one or two doped cells, the semilocal permittivities, stiffnesses and e33 moved by 0.2% at most, and the shears' e by under 2%, but the one k-point splits tetragonal HfO2's two equal principal values by up to 6%.", "In 16 polar cells VASP, along our DFT code's patterns of shifts, differed on average by 2.9% in the ions' part of ε33, 3.7% in e33 and 0.6% in C33.", "In 3 doped hafnias, the standard deviation between two or three quasi-random arrangements was 0 to 2% in the monoclinic phase's mean static permittivity, 1 to 5% in the polar one's, 18 to 39% in the tetragonal one's and 7 to 43% in e33.", "In 5 doped zirconias, the standard deviation between two or three quasi-random arrangements was 0 to 1% in the monoclinic phase's mean static permittivity, 1 to 10% in the polar one's, 2 to 7% in the tetragonal one's and 3 to 32% in e33."], "doubts": ["Some of these results are doubtful; see the notes after them."], "phases": {"polar orthorhombic (Pca2₁)": {"mean_static_permittivity": {"r²SCAN+rVV10": 27.8, "r²SCAN": 28.2, "PBEsol": 28.4, "LDA": 28.2}, "static_permittivity_normal_to_the_film": {"r²SCAN+rVV10": 26.5, "r²SCAN": 27.0, "PBEsol": 27.5, "LDA": 26.4}, "static_permittivity_11_22_33": {"r²SCAN+rVV10": [24.5, 26.1, 32.8], "r²SCAN": [24.7, 27.1, 32.8], "PBEsol": [24.4, 28.2, 32.6], "LDA": [23.3, 27.6, 33.6]}, "mean_optical_permittivity": {"r²SCAN+rVV10": 4.8, "r²SCAN": 4.78, "PBEsol": 5.22, "LDA": 5.23}, "e33_C_per_m2": {"r²SCAN+rVV10": 0.18, "r²SCAN": -0.17, "PBEsol": -0.45, "LDA": -0.53}, "e31_C_per_m2": {"r²SCAN+rVV10": -1.46, "r²SCAN": -1.51, "PBEsol": -0.87, "LDA": 0.0}, "e32_C_per_m2": {"r²SCAN+rVV10": -1.65, "r²SCAN": -1.57, "PBEsol": -1.43, "LDA": -1.44}, "e15_C_per_m2": {"r²SCAN+rVV10": 0.16, "r²SCAN": 0.01, "PBEsol": 0.08, "LDA": 0.25}, "e24_C_per_m2": {"r²SCAN+rVV10": 0.54, "r²SCAN": 0.55, "PBEsol": 0.6, "LDA": 0.73}, "d33f_pm_per_V": {"r²SCAN+rVV10": -3.54, "r²SCAN": -2.88, "PBEsol": -1.85, "LDA": -1.42}, "C11_C22_C33_GPa": {"r²SCAN+rVV10": [298, 348, 355], "r²SCAN": [289, 347, 362], "PBEsol": [300, 341, 358], "LDA": [323, 361, 381]}, "C23_C13_C12_GPa": {"r²SCAN+rVV10": [139, 135, 119], "r²SCAN": [131, 114, 114], "PBEsol": [128, 113, 120], "LDA": [139, 129, 136]}, "C44_C55_C66_GPa": {"r²SCAN+rVV10": [64, 56, 78], "r²SCAN": [67, 56, 76], "PBEsol": [67, 58, 74], "LDA": [70, 61, 79]}, "gap_eV": {"r²SCAN+rVV10": 4.23, "r²SCAN": 4.22, "PBEsol": 3.69, "LDA": 3.64, "HSE06": 5.35}, "lattice_constants_A": {"r²SCAN+rVV10": [5.274, 5.125, 5.171], "r²SCAN": [5.295, 5.14, 5.182], "PBEsol": [5.265, 5.121, 5.161], "LDA": [5.212, 5.083, 5.125]}, "what_explains_them_in_r²SCAN+rVV10": {"angles_deg": [89.7, 90.0, 90.0], "volume_per_cation_site_A3": 34.94, "density_g_per_cm3": 7.907, "by_element": {"La": {"coordination": 7.2, "bond_A": 2.432, "bader_charge_e": 2.15, "mean_born_charge_e": 4.26, "shift_against_O_pm_per_MV_per_cm": 1.59, "shift_against_O_pm_per_percent_of_strain": -0.15}, "Hf": {"coordination": 6.6, "bond_A": 2.133, "bader_charge_e": 2.73, "mean_born_charge_e": 5.25, "shift_against_O_pm_per_MV_per_cm": 1.19, "shift_against_O_pm_per_percent_of_strain": 0.02}, "Zr": {"coordination": 6.2, "bond_A": 2.132, "bader_charge_e": 2.67, "mean_born_charge_e": 5.24, "shift_against_O_pm_per_MV_per_cm": 1.18, "shift_against_O_pm_per_percent_of_strain": -0.34}, "O": {"coordination": 3.2, "bond_A": 2.145, "bader_charge_e": -1.36, "mean_born_charge_e": -2.64}}, "mean_stress_in_the_plane_GPa": 0.7, "anions'_mean_polar_shift_A": 0.22, "vacancies'_and_guest_anions'_sites": [{"what": "anion vacancy", "bonded_sites": ["Hf", "La", "Zr"], "nearest_dopant_A": 2.1, "nearest_vacancy_A": 6.0}, {"what": "anion vacancy", "bonded_sites": ["Hf", "Hf", "Hf", "Zr"], "nearest_dopant_A": 4.2, "nearest_vacancy_A": 6.0}], "effective_polar_frequency_per_cm": 263, "ions'_part_of_the_permittivity_33": {"linear": 28.0, "between fields of ±1 MV/cm": 27.5}, "with_the_ions_clamped": {"e33_C_per_m2": 0.46, "C33_GPa": 413}, "ions'_part_of_e33_C_per_m2": {"linear": -0.28, "between strains of ±0.5%": -0.37}}}, "tetragonal (P4₂/nmc)": {"orientation": "It has its fourfold axis at about 55° to the film's normal.", "mean_static_permittivity": {"r²SCAN+rVV10": 31.2, "r²SCAN": 33.8, "PBEsol": 34.4, "LDA": 29.7}, "static_permittivity_normal_to_the_film": {"r²SCAN+rVV10": 27.4, "r²SCAN": 29.3, "PBEsol": 29.5, "LDA": 30.1}, "static_permittivity's_principal_values": {"r²SCAN+rVV10": [26.5, 30.3, 36.7], "r²SCAN": [27.5, 32.6, 41.2], "PBEsol": [28.2, 33.1, 41.8], "LDA": [26.4, 29.1, 33.5]}, "mean_optical_permittivity": {"r²SCAN+rVV10": 4.84, "r²SCAN": 4.81, "PBEsol": 5.26, "LDA": 5.27}, "gap_eV": {"r²SCAN+rVV10": 4.4, "r²SCAN": 4.42, "PBEsol": 3.92, "LDA": 3.86, "HSE06": 5.56}, "lattice_constants_A": {"r²SCAN+rVV10": [5.184, 5.166, 5.172], "r²SCAN": [5.197, 5.181, 5.186], "PBEsol": [5.172, 5.159, 5.16], "LDA": [5.127, 5.128, 5.102]}, "share_of_Hf_and_Zr_with_eight_bonds_of_those_that_vacancies_allow": {"r²SCAN+rVV10": 0.33, "r²SCAN": 0.33, "PBEsol": 0.43, "LDA": 0.38}, "what_explains_them_in_r²SCAN+rVV10": {"angles_deg": [89.3, 91.0, 90.6], "volume_per_cation_site_A3": 34.61, "density_g_per_cm3": 7.981, "by_element": {"La": {"coordination": 7.6, "bond_A": 2.445, "bader_charge_e": 2.15, "mean_born_charge_e": 4.22, "shift_against_O_pm_per_MV_per_cm": 1.21}, "Hf": {"coordination": 6.7, "bond_A": 2.14, "bader_charge_e": 2.73, "mean_born_charge_e": 5.22, "shift_against_O_pm_per_MV_per_cm": 1.07}, "Zr": {"coordination": 6.6, "bond_A": 2.15, "bader_charge_e": 2.69, "mean_born_charge_e": 5.37, "shift_against_O_pm_per_MV_per_cm": 1.23}, "O": {"coordination": 3.3, "bond_A": 2.163, "bader_charge_e": -1.36, "mean_born_charge_e": -2.66}}, "mean_stress_in_the_plane_GPa": 0.7, "anions'_mean_tetragonal_shift_along_a_b_c_A": [0.1, 0.12, 0.15], "vacancies'_and_guest_anions'_sites": [{"what": "anion vacancy", "bonded_sites": ["Zr", "Zr", "Zr", "Zr"], "nearest_dopant_A": 4.2, "nearest_vacancy_A": 6.3}, {"what": "anion vacancy", "bonded_sites": ["Hf", "Hf", "Zr", "Zr"], "nearest_dopant_A": 4.2, "nearest_vacancy_A": 6.3}], "effective_polar_frequency_per_cm": 247, "ions'_part_of_the_permittivity_33": {"linear": 27.6, "between fields of ±1 MV/cm": 27.9}}}, "monoclinic (P2₁/c)": {"not_found": "It distorted past our own limits for counting it as that phase. It ended 0.44 Å rms from the pure monoclinic phase, with 9 atoms over 0.7 Å from its sites, and 43% of the way to the polar phase."}}, "r²SCAN+rVV10_structure_of_the_polar_phase": {"cell_A": [[10.547, 0.026, 0.022], [-0.028, 10.249, 0.022], [-0.028, 0.026, 10.342]], "fractional_positions": {"La": "0.9909 0.9984 0.9904; 0.7560 0.5062 0.7556; 0.5018 0.5150 0.4957; 0.4951 0.2317 0.2516", "Hf": "0.9937 0.9883 0.5054; 0.0202 0.7522 0.2537; 0.9848 0.4891 0.4973; 0.0142 0.2598 0.7465; 0.7414 0.7616 0.5035; 0.7378 0.2534 0.5026; 0.4882 0.7594 0.7427; 0.5214 0.7743 0.2455; 0.4885 0.4886 0.0129; 0.5159 0.2566 0.7511; 0.2442 0.0082 0.2281; 0.2398 0.7519 0.0015; 0.2385 0.7489 0.4990; 0.2360 0.2596 0.0013", "Zr": "0.0238 0.7499 0.7458; 0.9855 0.4882 0.9972; 0.0127 0.2566 0.2546; 0.7675 0.9889 0.7412; 0.7761 0.9906 0.2611; 0.7393 0.7649 0.0158; 0.7595 0.4811 0.2573; 0.7331 0.2569 0.0030; 0.4878 0.9867 0.9899; 0.4961 0.9947 0.5058; 0.2608 0.9975 0.7430; 0.2689 0.4845 0.7558; 0.2422 0.4902 0.2388; 0.2387 0.2656 0.5056", "O": "0.8520 0.8403 0.8664; 0.8897 0.8488 0.6235; 0.8802 0.8501 0.3804; 0.8775 0.8387 0.1347; 0.9537 0.5855 0.8190; 0.8329 0.5946 0.5492; 0.9255 0.5867 0.3091; 0.8090 0.5830 0.0294; 0.8779 0.3332 0.8818; 0.8918 0.3522 0.6194; 0.8666 0.3493 0.3768; 0.8840 0.3620 0.1307; 0.9316 0.0860 0.7884; 0.8216 0.0801 0.5614; 0.9486 0.0843 0.3302; 0.8217 0.1063 0.0998; 0.6063 0.8507 0.8785; 0.6315 0.8957 0.6256; 0.6281 0.8828 0.3801; 0.6359 0.9033 0.1295; 0.6159 0.6578 0.6357; 0.6608 0.6424 0.3443; 0.5783 0.6531 0.0953; 0.6068 0.3787 0.8854; 0.6389 0.3702 0.6308; 0.6321 0.3793 0.3746; 0.6325 0.3918 0.1253; 0.6816 0.1433 0.8241; 0.5684 0.1565 0.5738; 0.6811 0.1346 0.3430; 0.5745 0.1480 0.0553; 0.3566 0.8594 0.8675; 0.3835 0.8661 0.6087; 0.3851 0.8564 0.1182; 0.4591 0.5967 0.8485; 0.3381 0.6248 0.6242; 0.4013 0.7142 0.3820; 0.3307 0.6006 0.0947; 0.3676 0.3552 0.8771; 0.3817 0.3538 0.6313; 0.3500 0.3943 0.3728; 0.3690 0.3636 0.1183; 0.4321 0.0860 0.8160; 0.3244 0.1004 0.5751; 0.4143 0.0070 0.3264; 0.3363 0.0994 0.0745; 0.1222 0.8718 0.8641; 0.1385 0.8887 0.6192; 0.1344 0.8918 0.3732; 0.1390 0.8727 0.1265; 0.1930 0.6398 0.8441; 0.0839 0.6488 0.5756; 0.1710 0.6456 0.3376; 0.0757 0.6426 0.0867; 0.1194 0.3821 0.8770; 0.1362 0.3965 0.6274; 0.1056 0.3879 0.3738; 0.1263 0.3852 0.1215; 0.1727 0.1441 0.8425; 0.0783 0.1548 0.5768; 0.2068 0.1696 0.3310; 0.1056 0.1430 0.1128"}}, "notes_on_the_results": {"doubts": ["In LDA the polar cell lies 25% of the way from the pure phase to the antipolar phase, so its piezoelectric constants can be far from an undistorted one's.", "The methods disagree widely on the polar phase's e33, in C/m²: from -0.53 to 0.18.", "In every method the tetragonal cell has distorted with the cell's own period, and only 33 to 43% of the Hf and Zr that could have eight bonds keep them. That can halve its permittivity."]}, "run_times": ["one phase's search with PET-MAD, and its r²SCAN+rVV10 relaxations in our DFT code, 3 runs (94 atoms): 1,320 to 1,995 s each on 4 vCPUs (AMD EPYC).", "one phase's search with PET-MAD, and its r²SCAN+rVV10 relaxations in our DFT code, 3 runs (94 atoms): 2,513 to 4,685 s each on 8 vCPUs (AMD EPYC, Intel Xeon).", "one phase's r²SCAN+rVV10 relaxations in our DFT code as a clamped film, with starts and steps from PET-MAD, 3 runs (94 atoms): 242 to 409 s each on 8 vCPUs (AMD EPYC, Intel Xeon).", "r²SCAN+rVV10 relaxations and responses to fields and strains, for 2 phases, in our DFT code (94 atoms): 2,913 s on 16 vCPUs (AMD EPYC).", "the phases relaxed again in r²SCAN, in our DFT code, with steps from PET-MAD (94 atoms): 205 s on 8 vCPUs (Intel Xeon).", "r²SCAN relaxations and responses to fields and strains, for 2 phases, in our DFT code (94 atoms): 2,121 s on 16 vCPUs (Intel Xeon).", "the phases relaxed again in PBEsol, in our DFT code, with steps from PET-MAD (94 atoms): 738 s on 8 vCPUs (Intel Xeon).", "PBEsol relaxations and responses to fields and strains, for 2 phases, in our DFT code (94 atoms): 1,801 s on 16 vCPUs (Intel Xeon).", "the phases relaxed again in LDA, in our DFT code, with steps from PET-MAD (94 atoms): 221 s on 8 vCPUs (AMD EPYC).", "LDA relaxations and responses to fields and strains, for 2 phases, in our DFT code (94 atoms): 1,194 s on 16 vCPUs (AMD EPYC).", "HSE06 single points in our DFT code, with a search for lower electronic states (94 atoms): 23 s on one H100."]}